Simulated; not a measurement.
{"formula": "Ti3Rh2IrGa3", "space_group": "P-62m", "property": "Bader charges", "method": {"name": "r²SCAN, with Bader's analysis of the density", "program": "our DFT code", "known_error": "In our tests on over 100 crystals, our DFT code's and VASP's mean charges of an element differed by 0.01 e in the median, and by about 0.3 e at most, in perchlorates, where our DFT code's match a calculation with all the electrons."}, "notes": ["A Bader charge is not an oxidation state: in a salt it's usually smaller, and in an alloy it also counts how the atoms share the space.", "Our own script averages the atoms' charges, and gives any maximum of the density on a bond between two like atoms of a non-metal or metalloid to those atoms.", "Electrons between the atoms, as in an electride, count as an atom's unless the density has a maximum there.", "The values leave out spin–orbit coupling.", "The remaining notes are on the crystal's structure and ground state.", "r²SCAN can give a metal moments that are too large, or that the real one lacks, and can choose the wrong order."], "caution": "The crystal's structure or ground state is in some doubt; see the notes after the results.", "structure": {"cell": {"a": 7.313, "c": 2.901}, "sites": [["Ti", "3f", 0.2996, 0, 0], ["Rh", "2c", "1/3", "2/3", 0], ["Ir", "1b", 0, 0, 0.5], ["Ga", "3g", 0.6328, 0, 0.5]], "relaxed_in": "r²SCAN", "starting_structure": "a calculated one from the Alexandria database"}, "values": {"mean_charges_e": {"Ti": 1.35, "Rh": -1.05, "Ir": -1.78, "Ga": -0.06}, "mean_basin_volumes_Å3": {"Ti": 10.1, "Rh": 18.9, "Ir": 21.6, "Ga": 14.9}}, "ground_state": {"method": "r²SCAN", "program": "our DFT code", "energy_above_hull_meV_per_atom": 109, "magnetic_order": "ferrimagnetic", "kind_of_order_is_decided_in_this_method": false}, "notes_on_the_results": {"notes": ["The remaining notes are on the crystal's structure and ground state.", "The magnetic order is undecided, since the lowest states are too close to rank with confidence."]}, "run_times": {"this_property": ["Our DFT code, r²SCAN single point with Bader charges (9 atoms, 960 k-points, spin-polarised): 94 s on 16 vCPUs (Intel Xeon)."]}}